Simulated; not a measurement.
{"formula": "YAu2Zn6", "space_group": "P4/mmm", "property": "plasma frequency and Fermi velocity", "method": {"name": "r²SCAN", "program": "The DFT code and BoltzTraP2 26.3.1", "known_error": "In our tests on 28 metals, its plasma frequencies missed the measured ones by 13% in the median and were mostly too high, most of all in the magnets Fe and FeSn, at 1.7 and 2.6 times the measured."}, "notes": ["BoltzTraP2 interpolated the bands from 845 irreducible k-points. The sums over the Fermi surface are at 300 K, without spin–orbit coupling. The plasma frequency is Drude's, unscreened. All electrons are taken to have one mean free path λ, which isn't calculated. Correlations that make electrons heavier are left out."], "values": {"plasma_frequency_eV": 6.86, "rms_fermi_velocity_1e5_m_per_s": 9.41, "resistivity_times_mean_free_path_1e-16_ohm_m2": 10.6, "lowest_plasma_frequency_eV": 6.21, "highest_plasma_frequency_eV": 7.17, "resistivity_times_mean_free_path_along_best_axis_1e-16_ohm_m2": 9.62, "resistivity_times_mean_free_path_along_worst_axis_1e-16_ohm_m2": 13.1}, "structure": {"cell": {"a": 3.892, "c": 10.08}, "sites": [["Y", "1a", 0, 0, 0], ["Au", "2h", 0.5, 0.5, 0.1363], ["Zn", "1b", 0, 0, 0.5], ["Zn", "1d", 0.5, 0.5, 0.5], ["Zn", "4i", 0, 0.5, 0.3135]], "relaxed_in": "r²SCAN", "starting_structure": "a calculated one from the Alexandria database"}, "ground_state": {"method": "r²SCAN", "program": "dft", "energy_above_hull_meV_per_atom": 55, "magnetic_order": "none"}, "notes_on_the_results": {"notes": ["The plasma frequency is 7.17 eV in the ab plane and 6.21 along c, with a root mean square of 6.86. On their own k-mesh, these sums have 0.34 states per eV and atom at the Fermi level.", "The resistivity times λ is 9.62 × 10⁻¹⁶ Ω m² in the ab plane and 13.1 along c, with a harmonic mean of 10.6."]}, "run_times": {"this_property": ["r²SCAN single point with band energies (9 atoms, 294 k-points, bands at 60 k-points): 19 s on 4 vCPUs (AMD EPYC).", "r²SCAN single point with band energies, 6 runs (9 atoms, 294 k-points): from 9 s (bands at 140 k-points) to 14 s (bands at 320 k-points) on 16 vCPUs (AMD EPYC), summing to 70 s.", "BoltzTraP2, band interpolation and Boltzmann transport, 4 runs (9 atoms, 7 bands): from 15 s (355 irreducible k-points) to 19 s (845 irreducible k-points) on 4 vCPUs (Intel Xeon), summing to 67 s.", "Together these used 24 vCPU-minutes."]}}